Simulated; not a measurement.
{"formula": "V5Cr", "space_group": "Cmmm", "property": "relaxed structure and formation energy", "method": {"name": "r²SCAN", "program": "dft", "known_error": "On magnetic metals in our tests, it missed measured formation enthalpies by 0.08 eV per atom and volumes by 2% on average. Its competing phases and elements may have used any of our builds. Put on one zero, their energies agreed within 0.13 meV per atom in nine of ten, but about one magnetic run in fifty ended in another state."}, "notes": ["A learned potential took the relaxation's first steps, and DFT finished it. No distortion of lower symmetry was looked for, except any that an order of spins or orbitals brings, so the crystal may be unstable against one.", "The hull is built from a list of measured and predicted phases of these elements, in the same method. Most of those were relaxed by a learned potential and then loosely by DFT, which in a few left the potential's cell as it was.", "In our tests the cohesive energies of 22 transition metals missed by 0.4 eV per atom on average, and a compound carries its elements' errors in proportion.", "The states at the Fermi level are averaged over about 0.1 eV.", "A label such as V1 counts that element's sites, in the structure's order.", "The formation energy is relative to bcc V and antiferromagnetic bcc Cr.", "r²SCAN puts the magnetic metals Cr, Fe and Co too low in energy beside many of their compounds, so one that has been made can seem unstable, most of all where that element is among its competing phases. In our tests, the formation energies of CoSb, Co₂P, Zr₂Co, HfCo₂, FeGe, FeSi and Cr₃Si lay about 0.1 to 0.2 eV per atom above measured ones, but those of Pt's alloys with Cr or Fe (CrPt₃, FePt, FePt₃ and Fe₃Pt) lay about as far below.", "r²SCAN can give a metal moments that are too large, or that the real one lacks, and can choose the wrong order."], "caution": "Some of these results are doubtful; see the notes after them.", "structure": {"cell": {"a": 4.077, "b": 8.896, "c": 4.282}, "sites": [["V", "2a", 0, 0, 0], ["V", "4i", 0, 0.3358, 0], ["V", "4j", 0, 0.1617, 0.5], ["Cr", "2c", 0.5, 0, 0.5]], "relaxed_in": "r²SCAN", "before_relaxation": {"source": "a calculated one from the Alexandria database", "space_group": "Cmmm", "cell": {"a": 4.163, "b": 8.961, "c": 4.212}, "sites": [["V", "2a", 0, 0, 0], ["V", "4i", 0, 0.3366, 0], ["V", "4j", 0, 0.1621, 0.5], ["Cr", "2c", 0.5, 0, 0.5]]}}, "values": {"formation_energy_eV_per_atom": 0.02, "energy_above_hull_meV_per_atom": 20, "cohesive_energy_eV_per_atom": 4.45, "band_gap_eV": 0.0, "states_at_fermi_level_per_eV_per_atom": 1.3, "unenhanced_sommerfeld_coefficient_mJ_per_K2_per_mol_of_atoms": 3.07, "density_g_per_cm3": 6.56, "volume_Å3_per_atom": 12.94, "magnetic_order": "ferrimagnetic", "kind_of_order_is_decided_in_this_method": false, "net_moment_μB_per_formula_unit": 0.92, "dimensions_of_bonding": 3, "is_polar": false, "nearest_neighbours_Å": {"V–Cr": 2.49, "V–V": 2.51}, "neighbours": {"V1": "10 V (4 at 2.51, 4 at 2.58 and 2 at 2.99 Å) and 4 Cr at 2.96 Å", "V2": "12 V at 2.51 to 2.99 Å and 2 Cr at 2.59 Å", "V3": "3 Cr (2 at 2.49 and 1 at 3.01 Å) and 11 V at 2.57 to 2.96 Å", "Cr": "14 V (8 at 2.49 to 2.59 and 6 at 2.96 to 3.01 Å)"}, "lowest_mixture_of_other_formulas": [{"formula": "V", "share_of_atoms": 0.833}, {"formula": "Cr", "share_of_atoms": 0.167}], "energy_above_that_mixture_meV_per_atom": 20}, "notes_on_the_results": {"notes": ["Another structure of this formula, one from Alexandria in space group Cmmm too, lies 4 meV per atom below the crystal, which counts as a tie, and has nearly the same volume.", "The magnetic order is undecided, since the lowest states are too close to rank with confidence."]}, "run_times": {"relaxation_and_ground_state": ["The learned potential PET-OMat, first guess at the structure, which DFT may not use (6 atoms): 10 s on 4 vCPUs (Intel Xeon).", "r²SCAN single point, 22 runs (6 atoms): from 9 s (640 k-points, light settings) to 1.8 min (640 k-points, spin-polarised, light settings) on 4 vCPUs (Intel Xeon), summing to 15 min.", "r²SCAN single point, 4 runs (12 atoms, 320 k-points, spin-polarised, light settings): 11 to 24 s each on 16 vCPUs, summing to 64 s.", "r²SCAN relaxation, 8 runs (6 atoms): from 10 s (1,152 k-points, 5 steps) to 53 s (640 k-points, spin-polarised, 9 steps) on 16 vCPUs, summing to 3.0 min.", "r²SCAN single point, 3 runs (6 atoms, spin-polarised): from 78 s (144 k-points) to 6.2 min (504 k-points, light settings) on 4 vCPUs (Intel Xeon), summing to 12 min.", "r²SCAN single point (12 atoms, 320 k-points, spin-polarised, light settings): 42 s on 16 vCPUs (AMD EPYC).", "r²SCAN single point with band energies (6 atoms, 1,152 k-points, bands at 456 k-points, spin-polarised): 13 s on 16 vCPUs (AMD EPYC).", "Together these used 3.1 vCPU-hours."]}}